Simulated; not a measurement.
{"formula": "BaRh2Ge4S6", "space_group": "Pbca", "property": "relaxed structure and formation energy", "method": {"name": "r²SCAN", "program": "dft", "known_error": "On compounds other than oxides and halides in our tests, it missed measured formation enthalpies by 0.06 eV per atom and volumes by 1.6% on average. Its competing phases and elements may have used one too. Put on one zero, their energies agreed within 0.13 meV per atom in nine of ten, but about one magnetic run in fifty ended in another state."}, "notes": ["A learned potential took the relaxation's first steps, and DFT finished it. No distortion of lower symmetry was looked for, except any that an order of spins or orbitals brings, so the crystal may be unstable against one.", "The hull is built from a list of measured and predicted phases of these elements, in the same method. Most of those were relaxed by a learned potential and then loosely by DFT, which in a few left the potential's cell as it was.", "In our tests the cohesive energies of 22 transition metals missed by 0.4 eV per atom on average, and a compound carries its elements' errors in proportion.", "A label such as Ge1 counts that element's sites, in the structure's order.", "The formation energy is relative to bcc Ba, fcc Rh, diamond Ge and orthorhombic S₈.", "Our list of phases has no other structure of this formula, so none was compared.", "The gap in r²SCAN is typically 20 to 30% too narrow, by our tests."], "structure": {"cell": {"a": 5.93, "b": 29.333, "c": 5.989}, "sites": [["Ba", "4a", 0, 0, 0], ["Rh", "8c", 0.0126, 0.2005, 0.4953], ["Ge", "8c", 0.0815, 0.6234, 0.9187], ["Ge", "8c", 0.1101, 0.6841, 0.3799], ["S", "8c", 0.0041, 0.5516, 0.0044], ["S", "8c", 0.0119, 0.1135, 0.9625], ["S", "8c", 0.1258, 0.2233, 0.8813]], "relaxed_in": "r²SCAN", "before_relaxation": {"source": "a measured one from the Crystallography Open Database", "space_group": "Pbca", "cell": {"a": 5.894, "b": 29.201, "c": 5.951}, "sites": [["Ba", "4a", 0, 0, 0], ["Rh", "8c", 0.0095, 0.2007, 0.497], ["Ge", "8c", 0.083, 0.6233, 0.9192], ["Ge", "8c", 0.1127, 0.6842, 0.3794], ["S", "8c", 0.0036, 0.5514, 0.0052], ["S", "8c", 0.0092, 0.1131, 0.9644], ["S", "8c", 0.1241, 0.2233, 0.8805]]}}, "values": {"formation_energy_eV_per_atom": -0.88, "energy_above_hull_meV_per_atom": 13, "cohesive_energy_eV_per_atom": 4.43, "band_gap_eV": 1.59, "gap_is_direct": true, "least_direct_gap_eV": 1.59, "density_g_per_cm3": 5.27, "volume_Å3_per_atom": 20.03, "magnetic_order": "none", "dimensions_of_bonding": 3, "is_polar": false, "nearest_neighbours_Å": {"Ge–S": 2.22, "Rh–Ge": 2.39, "Ba–S": 3.31}, "neighbours": {"Ba": "10 S at 3.31 to 3.38 Å", "Rh": "3 Ge (2 at 2.39 and 1 at 2.41 Å) and 3 S (1 at 2.43 and 2 at 2.50 Å)", "Ge1": "3 S (1 at 2.22, 1 at 2.37 and 1 at 2.44 Å) and 1 Rh at 2.39 Å [GeS₃, with angles of 93, 94 and 109°]", "Ge2": "3 S (1 at 2.31, 1 at 2.39 and 1 at 3.14 Å) and 2 Rh at 2.39 and 2.41 Å [GeS₃, with angles of 82, 90 and 154°; 1 more S at 3.43 Å]", "S1": "1 Ge at 2.22 Å and 4 Ba at 3.31 to 3.38 Å", "S2": "3 Ge (1 at 2.37, 1 at 2.39 and 1 at 2.44 Å) and 1 Ba at 3.34 Å", "S3": "2 Ge at 2.31 and 3.14 Å and 3 Rh (1 at 2.43 and 2 at 2.50 Å)"}, "shortest_distances_of_other_pairs_Å": {"Ge–Ge": 3.29}, "lowest_mixture_of_other_formulas": [{"formula": "Rh2Ge3S3", "space_group": "R-3", "share_of_atoms": 0.615, "formation_energy_eV_per_atom": -0.615, "structure_is_from": "the Materials Project"}, {"formula": "BaGeS3", "space_group": "P2_1/c", "share_of_atoms": 0.385, "formation_energy_eV_per_atom": -1.338, "structure_is_from": "the Materials Project"}], "energy_above_that_mixture_meV_per_atom": 13}, "measured": ["Measured at an unlisted temperature: a = 5.894 Å, b = 29.201 Å and c = 5.951 Å (Lei et al., Inorganic Chemistry, 2014; COD 4338390). The relaxed volume is 1.7% larger. In the measured cell, the relaxed fractional coordinates put every atom within 0.03 Å of its measured place.", "Measured on BaRh2Ge4S6 (orthorhombic): density 5.36 g/cm³ (calculated from X-ray cell).", "Measured: volume 19.70 Å³/atom (293 K, diffraction)."], "notes_on_the_results": {"notes": ["Through its 10 S, Ba shares faces with 4 Ba, edges with 4 Ba and 4 Ge, and corners with 6 Ge. Through its 3 S, Rh shares an edge with 1 Ge, and corners with 6 Rh (Rh–S–Rh 115 to 117°) and 4 Ge. Through its 3 S, Ge1 shares edges with 2 Ba, and corners with 2 Ba and 4 Ge (Ge–S–Ge 96 to 104°). Through its 3 S, Ge2 shares an edge with 1 Rh, and corners with 1 Ba, 4 Rh and 4 Ge (Ge–S–Ge 102 to 137°).", "The relaxed crystal is itself among the listed phases, one from the Materials Project, and the Materials Project or the COD lists a sample in its space group.", "No moments survive from a start with parallel spins.", "The band gap is direct, at a point near k = (0.4, 0, 0.4). Here k is in the reciprocal axes of the conventional cell."]}, "run_times": {"relaxation_and_ground_state": ["The learned potential PET-MAD, first guess at the structure, which DFT may not use (52 atoms): 15 s on 4 vCPUs (AMD EPYC).", "r²SCAN single point, 2 runs (52 atoms): 34 s (40 k-points) and 39 s (18 k-points, spin-polarised) on 16 vCPUs (AMD EPYC).", "r²SCAN relaxation (52 atoms, 18 k-points, 6 steps): 39 s on 16 vCPUs (AMD EPYC).", "r²SCAN single point with band energies, 2 runs (52 atoms, 18 k-points): 31 s (bands at 12 k-points) and 56 s (bands at 43 k-points) on 16 vCPUs (AMD EPYC).", "Together these used 54 vCPU-minutes."]}}